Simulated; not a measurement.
{"formula": "Be2C", "space_group": "Fm-3m", "property": "point defect", "of": {"defect": "C vacancy"}, "method": {"name": "DD-RSH-CAM supercell at one k-point, with the atoms held where r²SCAN left them after a search in PBEsol, and corrected for its size", "program": "VASP 6.6.1, with our DFT code for the band gap and the permittivities, and pydefect 0.10.1 for the correction", "known_error": "Seven anion vacancies' levels were 0.2 eV from measured ones on average."}, "notes": ["Charges from +4 to 0 were calculated, in a supercell of 108 atoms whose images lie 9.7 Å apart. There, at one mean-value k-point, away from Γ, VASP relaxed ten defect structures with PBEsol, and then, with r²SCAN, the best at each charge that the defect held. A relaxation stops, often at its first step in the second functional, once it is predicted to gain under 4 meV more in the first or 8 meV in the second, and that gain is counted. One that runs out of steps may have up to 50 meV left. The size correction (after Kumagai and Oba) uses a static permittivity of 14.5.", "VASP then ran DD-RSH-CAM on four of the defect's structures and on the perfect cell, with the atoms held. Those are the states that were stable in r²SCAN or might become so, and the hybrid hasn't tested any other charge. The valence-band top is the perfect cell's highest level, moved by r²SCAN's step from its k-point to the true top, and the gap of 2.1 eV is DD-RSH-CAM's by our DFT code. DD-RSH-CAM's share of exact exchange falls from 100% at short range to 15% at long range, which is the inverse of the crystal's electronic permittivity, and is half way between at 0.3 Å.", "The remaining notes are on the crystal's structure and ground state.", "The gap in r²SCAN is typically 20 to 30% too narrow, by our tests."], "caution": "Some of these results are doubtful; see the notes after them.", "values": {"host_band_gap_eV": 2.07, "stable_charges": [2, 1, 0], "further_charges_may_be_stable": true, "transition_levels": [{"charges": "+2/+1", "above_valence_band_eV": 1.68, "below_conduction_band_eV": 0.39}, {"charges": "+1/0", "above_valence_band_eV": null, "below_conduction_band_eV": null}]}, "structure": {"cell": {"a": 4.321}, "sites": [["Be", "8c", 0.25, 0.25, 0.25], ["C", "4a", 0, 0, 0]], "relaxed_in": "r²SCAN", "starting_structure": "a measured one from the Crystallography Open Database"}, "ground_state": {"method": "r²SCAN", "program": "our DFT code", "energy_above_hull_meV_per_atom": 0, "magnetic_order": "none"}, "notes_on_the_results": {"notes": ["A carrier that is widely spread in r²SCAN isn't shown to be localised in the hybrid. In so small a cell its exchange with itself and the size correction then make its level too deep, so that isn't settled.", "As the Fermi level rises through the gap, the defect's charge goes from +2 to +1, then 0. (+2/+1) lies 1.68 eV above the valence-band top and 0.39 eV below the conduction-band bottom. (+1/0) isn't settled, and came out 2.05 eV above the valence-band top and 0.02 eV below the conduction-band bottom. No negative state was found to be stable in the gap.", "Counting from the valence-band top, the study from r²SCAN's energies, in HSE06's gap of 1.9 eV, has (+2/+1) at 1.57 eV; (+1/0) not settled. That puts (+2/+1) 0.34 eV below HSE06's conduction-band bottom.", "At a charge of +2, its 8 nearest Be (at first 1.87 Å away) move about 0.1 Å outwards. At a charge of +1, with one unpaired electron and 62% of the atoms' spin on four Be, its 8 nearest Be (at first 1.87 Å away) move about 0.1 Å outwards. At a charge of 0, its 8 nearest Be (at first 1.87 Å away) move about 0.05 Å outwards.", "No run was made at a negative charge, since the search stops where PBEsol shows no level of the defect's own for more electrons, so such a state isn't ruled out."]}, "run_times": {"this_property": ["Our DFT code, r²SCAN DFPT permittivity and Born charges with their ground state (3 atoms, 432 k-points, further k-points of its own for the field's response): 7 s on 4 vCPUs (AMD EPYC).", "Our DFT code, RPA@r²SCAN dielectric matrix at one q-point with its ground state (3 atoms, 3×3×3 k-mesh, 181 empty bands, 150 eV screening cutoff): 1 s on 4 vCPUs (Intel Xeon).", "Our DFT code, DD-RSH-CAM single point (3 atoms, 432 k-points): 3 s on 16 vCPUs (AMD EPYC).", "Our DFT code, DD-RSH-CAM's screened stand-in single point with band energies (3 atoms, 432 k-points, bands at 1 k-point): 4 s on 16 vCPUs (AMD EPYC).", "Our DFT code, r²SCAN single point (3 atoms, 432 k-points): 4 s on 4 vCPUs (AMD EPYC).", "Our DFT code, HSE06 single point with band energies (3 atoms, 432 k-points, bands at 1 k-point): 5 s on 16 vCPUs (AMD EPYC).", "Our DFT code, r²SCAN single point with band energies (3 atoms, 10×10×10 k-mesh, bands at 4 k-points): 4 s on 4 vCPUs (AMD EPYC).", "Our DFT code, r²SCAN DFPT Γ-point phonons, permittivity and Born charges with their ground state (3 atoms, 432 k-points, further k-points of its own for the field's response): 6 s on 4 vCPUs (AMD EPYC).", "pydefect, finite-size charge corrections, 12 runs: 2 to 3 s each on 4 vCPUs, summing to 28 s.", "Its runs, timed or not, include those on the perfect crystal, and the semilocal search for the defect's structures."]}}